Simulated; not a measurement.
{"formula": "ScP", "space_group": "Fm-3m", "property": "Bader charges", "method": {"name": "r²SCAN, with Bader's analysis of the density", "program": "our DFT code", "known_error": "In our tests on over 100 crystals, our DFT code's and VASP's mean charges of an element differed by 0.01 e in the median, and by about 0.3 e at most, in perchlorates, where our DFT code's match a calculation with all the electrons."}, "notes": ["A Bader charge is not an oxidation state: in a salt it's usually smaller, and in an alloy it also counts how the atoms share the space.", "Our own script averages the atoms' charges, and gives any maximum of the density on a bond between two like atoms of a non-metal or metalloid to those atoms.", "Electrons between the atoms, as in an electride, count as an atom's unless the density has a maximum there."], "structure": {"cell": {"a": 5.318}, "sites": [["Sc", "4a", 0, 0, 0], ["P", "4b", 0.5, 0.5, 0.5]], "relaxed_in": "r²SCAN", "starting_structure": "a measured one from the Crystallography Open Database"}, "values": {"mean_charges_e": {"Sc": 1.71, "P": -1.71}, "mean_basin_volumes_Å3": {"Sc": 10.5, "P": 27.1}}, "ground_state": {"method": "r²SCAN", "program": "our DFT code", "energy_above_hull_meV_per_atom": 0, "magnetic_order": "none"}, "run_times": {"this_property": ["Our DFT code, r²SCAN single point with Bader charges (2 atoms, 18×18×18 k-mesh): 2 s on 4 vCPUs (AMD EPYC)."]}}